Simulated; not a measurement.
{"formula": "EuGdAgTe3", "space_group": "P2_1/m", "property": "Bader charges", "method": {"name": "r²SCAN+rVV10, with Bader's analysis of the density", "program": "our DFT code", "known_error": "In our tests on over 100 crystals, our DFT code's and VASP's mean charges of an element differed by 0.01 e in the median, and by about 0.3 e at most, in perchlorates, where our DFT code's match a calculation with all the electrons."}, "notes": ["Sites are numbered by element in the order of the structure's list, and are given only where an element's atoms differ by 0.05 e or more.", "A Bader charge is not an oxidation state: in a salt it's usually smaller, and in an alloy it also counts how the atoms share the space.", "Our own script averages the atoms' charges, and gives any maximum of the density on a bond between two like atoms of a non-metal or metalloid to those atoms.", "Electrons between the atoms, as in an electride, count as an atom's unless the density has a maximum there.", "The values leave out spin–orbit coupling.", "The remaining notes are on the crystal's structure and ground state.", "r²SCAN can make the volume of a compound of divalent Eu 5% too small."], "caution": "The crystal's structure or ground state is in some doubt; see the notes after the results.", "values": {"mean_charges_e": {"Ag": 0.02, "Eu": 1.43, "Gd": 1.73, "Te": -1.06}, "charges_of_unlike_sites_e": {"Te1": -1.11, "Te2": -1.25, "Te3": -0.81}, "mean_basin_volumes_Å3": {"Ag": 20.9, "Eu": 22.0, "Gd": 18.5, "Te": 41.2}}, "structure": {"cell": {"a": 8.833, "b": 4.377, "c": 9.845, "beta": 103.64}, "sites": [["Ag", "2e", 0.0824, 0.25, 0.0808], ["Eu", "2e", 0.1926, 0.25, 0.7477], ["Gd", "2e", 0.677, 0.25, 0.6679], ["Te", "2e", 0.0883, 0.25, 0.3692], ["Te", "2e", 0.5717, 0.25, 0.3409], ["Te", "2e", 0.7399, 0.25, 0.9884]], "relaxed_in": "r²SCAN+rVV10", "starting_structure": "a calculated one from the Open Quantum Materials Database"}, "ground_state": {"method": "r²SCAN+rVV10", "program": "our DFT code", "energy_above_hull_meV_per_atom": 0, "magnetic_order": "ferromagnetic", "kind_of_order_is_decided_in_this_method": false}, "notes_on_the_results": {"notes": ["The remaining notes are on the crystal's structure and ground state.", "The crystal's relaxation moved far from the starting structure.", "The magnetic order is undecided, since the lowest states are too close to rank with confidence.", "r²SCAN puts europium's filled 4f states too high, which often closes a gap, and then makes its magnetic order unreliable. In that functional the crystal's electrons nearly fill whole bands, so the real one may well be a semiconductor.", "Spin–orbit coupling takes the ground state's density of states at the Fermi level from 0.15 to 0.00 per eV per atom.", "r²SCAN+rVV10 can choose the wrong magnetic order in a metal."]}, "run_times": {"this_property": ["Our DFT code, r²SCAN+rVV10 single point with Bader charges (12 atoms, 240 k-points, spin-polarised): 3.0 min on 16 vCPUs (Intel Xeon)."]}}